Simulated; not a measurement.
{"formula": "V4Mn2Ga3C3", "space_group": "C2/c", "property": "relaxed structure and formation energy", "method": {"name": "r²SCAN", "program": "dft", "known_error": "On magnetic metals in our tests, it missed measured formation enthalpies by 0.08 eV per atom and volumes by 2% on average. Its competing phases and elements may have used any of our builds. Put on one zero, their energies agreed within 0.13 meV per atom in nine of ten, but about one magnetic run in fifty ended in another state."}, "notes": ["A learned potential took the relaxation's first steps, and DFT finished it. No distortion of lower symmetry was looked for, except any that an order of spins or orbitals brings, so the crystal may be unstable against one.", "The hull is built from a list of measured and predicted phases of these elements, in the same method. Most of those were relaxed by a learned potential and then loosely by DFT, which in a few left the potential's cell as it was.", "In our tests the cohesive energies of 22 transition metals missed by 0.4 eV per atom on average, and a compound carries its elements' errors in proportion.", "The states at the Fermi level are averaged over about 0.1 eV.", "A label such as V1 counts that element's sites, in the structure's order.", "Our list of phases has no other structure of this formula, so none was compared.", "r²SCAN can give a metal moments that are too large, or that the real one lacks, and can choose the wrong order."], "structure": {"cell": {"a": 8.746, "b": 5.035, "c": 13.134, "beta": 103.03}, "sites": [["V", "8f", 0.1118, 0.0873, 0.085], ["V", "8f", 0.2231, 0.082, 0.4149], ["Mn", "8f", 0.0512, 0.4179, 0.9093], ["Ga", "4e", 0, 0.9227, 0.25], ["Ga", "8f", 0.1686, 0.4158, 0.2505], ["C", "4c", 0.25, 0.25, 0], ["C", "8f", 0.0842, 0.2476, 0.5001]], "relaxed_in": "r²SCAN", "before_relaxation": {"source": "a calculated one from the Open Quantum Materials Database", "space_group": "C2/c", "cell": {"a": 8.766, "b": 5.04, "c": 12.939, "beta": 103.08}, "sites": [["V", "8f", 0.1121, 0.0854, 0.0863], ["V", "8f", 0.2221, 0.0824, 0.4137], ["Mn", "8f", 0.0538, 0.4171, 0.9143], ["Ga", "4e", 0, 0.9049, 0.25], ["Ga", "8f", 0.1602, 0.423, 0.2501], ["C", "4c", 0.25, 0.25, 0], ["C", "8f", 0.083, 0.2512, 0.5]]}}, "values": {"formation_energy_eV_per_atom": -0.437, "energy_above_hull_meV_per_atom": 46, "cohesive_energy_eV_per_atom": 5.15, "band_gap_eV": 0.0, "states_at_fermi_level_per_eV_per_atom": 0.41, "unenhanced_sommerfeld_coefficient_mJ_per_K2_per_mol_of_atoms": 0.98, "density_g_per_cm3": 6.59, "volume_Å3_per_atom": 11.74, "magnetic_order": "ferromagnetic", "kind_of_order_is_decided_in_this_method": true, "net_moment_μB_per_formula_unit": 5.28, "dimensions_of_bonding": 3, "is_polar": false, "nearest_neighbours_Å": {"V–C": 1.99, "Mn–C": 2.05, "Mn–Ga": 2.64}, "neighbours": {"V1 and V2": "3 C at 1.99 to 2.01 Å, 3 Ga at 2.69 to 2.70 Å, 5 V at 2.76 to 2.93 Å and 4 Mn at 2.80 to 2.93 Å", "Mn": "3 C at 2.05 Å, 3 Ga (1 at 2.64 and 2 at 2.66 Å), 8 V at 2.80 to 2.93 Å and 1 Mn at 2.85 Å", "Ga1 and Ga2": "2 Mn at 2.64 to 2.66 Å, 4 V at 2.69 to 2.70 Å and 6 Ga at 2.89 to 2.95 Å [anticuboctahedron]", "C1 and C2": "4 V at 1.99 to 2.01 Å and 2 Mn at 2.05 Å [CV₄Mn₂ octahedron, angles 87 to 94°]"}, "lowest_mixture_of_other_formulas": [{"formula": "V3GaC2", "space_group": "P6_3/mmc", "share_of_atoms": 0.333, "formation_energy_eV_per_atom": -0.602, "structure_is_from": "OQMD"}, {"formula": "MnGa", "space_group": "P4/mmm", "share_of_atoms": 0.315, "formation_energy_eV_per_atom": -0.236, "structure_is_from": "the Materials Project"}, {"formula": "V6C5", "space_group": "P3_112", "share_of_atoms": 0.306, "formation_energy_eV_per_atom": -0.662, "structure_is_from": "the Materials Project"}, {"formula": "MnGa4", "space_group": "Im-3m", "share_of_atoms": 0.046, "formation_energy_eV_per_atom": -0.14, "structure_is_from": "the Materials Project"}], "energy_above_that_mixture_meV_per_atom": 46}, "notes_on_the_results": {"notes": ["Through its 3 C, each V shares edges with 2 V and 1 Mn, and corners with 5 V (V–C–V 92 to 180°) and 4 Mn. Through its 3 C, Mn shares edges with 2 V and 1 Mn, and corners with 8 V and 1 Mn (Mn–C–Mn 180°). That count leaves out Ga.", "The formation energy is relative to bcc V, antiferromagnetic δ-Mn (lower in r²SCAN than its usual form), α-Ga and graphite."]}, "run_times": {"relaxation_and_ground_state": ["The learned potential PET-OMat, first guess at the structure, which DFT may not use (24 atoms): 11 s on 4 vCPUs (AMD EPYC).", "r²SCAN single point (24 atoms, 36 k-points, spin-polarised): 65 s on 4 vCPUs (Intel Xeon).", "r²SCAN single point, 14 runs: from 15 s (24 atoms, 192 k-points, light settings) to 1.9 min (48 atoms, 96 k-points, spin-polarised, light settings) on 16 vCPUs, summing to 14 min.", "r²SCAN relaxation, 3 runs (spin-polarised): from 94 s (24 atoms, 180 k-points, 7 steps) to 2.4 min (24 atoms, 160 k-points, 6 steps) on 16 vCPUs (Intel Xeon), summing to 5.6 min.", "r²SCAN single point with band energies (24 atoms, 300 k-points, bands at 265 k-points, spin-polarised): 2.0 min on 16 vCPUs (Intel Xeon).", "Together these used 6.0 vCPU-hours."]}}